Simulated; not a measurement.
{"formula": "BaGd2PdO5", "space_group": "P4/mbm", "property": "lattice thermal conductivity", "of": {"temperature_K": 300}, "method": {"name": "the phonons' Boltzmann equation with three-phonon, four-phonon and isotope scattering but none by spins, and wave-like tunnelling between branches, on forces from r²SCAN", "program": "The DFT code, phono3py 4.13 and FourPhonon 1.3, with our own scripts for the force constants", "known_error": "In our test of r²SCAN near 300 K on 44 crystals that are bonded in three dimensions, it lay typically 13% above single crystals' measured values and 50% above polycrystals', and one in ten was off by a factor of 2. None of those was a metal or a magnet, or held hydrogen."}, "notes": ["The conductivity is a mean over directions, for the perfect lattice as it is at 0 K, whether or not that survives to this temperature.", "The force constants were fitted to the forces in 66 randomly displaced supercells, with Born charges found by perturbation theory with PBEsol, on the crystal as relaxed in that.", "The forces are those of the antiferromagnetic state that was calculated, at 0 K. Heat that the spins carry is left out, and so is their scattering of phonons. That scattering would lower the lattice's part, above all where the spins are disordered. In our test at 300 K, MnF₂, MnO and MnTe, and NiO and Fe₂O₃ with a U, came out at 0.7 to 1.4 times their measured conductivities, but Cr₂O₃ at 3.4 times.", "The strongest bonds set the cubic forces' share, which says little of a loosely held atom.", "The carriers' medians are weighted by the heat that each mode carries, and that of the free path needn't be the product of the other two. These medians follow whichever modes still carry the heat, so more scattering can raise them.", "Branches are counted from the lowest at each wavevector.", "The phonons' mesh has 441 wavevectors, and a listed mode's share of the heat is that of all its equivalent wavevectors together. The modes nearest Γ also stand for the longer waves that the mesh misses, so their shares, and those of the lowest frequencies, depend on the mesh.", "Tunnelling between branches is in the conductivity, and is left out of the shares of the heat and of the medians.", "The heat capacity and the diffusivity too are the vibrations' alone.", "Wavevectors q are in the reciprocal axes of the conventional cell.", "The remaining notes are on the crystal's structure and ground state.", "The gap in r²SCAN is typically 20 to 30% too narrow, by our tests.", "r²SCAN can choose the wrong magnetic order, or give one to a crystal that really has none."], "values": {"conductivity_W_per_m_K": 3.1, "conductivity_by_axis_W_per_m_K": {"a": 2.8, "b": 2.8, "c": 3.6}, "isotopically_pure_conductivity_W_per_m_K": 3.1, "conductivity_in_100_nm_grains_W_per_m_K": 2.5, "conductivity_by_axis_within_one_100_nm_grain_W_per_m_K": {"a": 2.4, "b": 2.4, "c": 2.9}, "frequency_below_which_heat_is_carried_in_100_nm_grains_cm-1": {"50%": 82, "90%": 330}, "percent_of_heat_by_the_lowest_three_branches_in_100_nm_grains": 47, "lattice_thermal_diffusivity_mm2_per_s": 1.3, "isochoric_heat_capacity_MJ_per_m3_K": 2.45, "heat_carriers": {"median_free_path_nm": 8.9, "median_speed_km_per_s": 2.4, "median_lifetime_ps": 4.4, "percent_of_heat_capacity_that_carries_half_the_heat": 1.7}, "frequency_below_which_heat_is_carried_cm-1": {"50%": 61, "90%": 294}, "percent_of_heat_by_frequency_cm-1": {"0 to 50": 39, "50 to 100": 25, "100 to 150": 13, "150 to 200": 7, "200 to 250": 4, "250 to 300": 3, "300 to 350": 2, "350 to 400": 2, "over 400": 5}, "percent_of_heat_by_branch": {"1": 16, "2": 22, "3": 19, "4": 2, "5": 2, "6": 1, "7 to 54": 38}, "modes_that_carry_the_most_heat": [{"branch": 3, "at": "q = (0, 0, 1/9)", "equivalent_wavevectors": 2, "frequency_cm-1": 36, "speed_km_per_s": 5.5, "lifetime_ps": 35, "percent_of_heat": 4.7}, {"branch": 2, "at": "q = (1/7, 0, 1/9)", "equivalent_wavevectors": 8, "frequency_cm-1": 29, "speed_km_per_s": 2.9, "lifetime_ps": 28, "percent_of_heat": 4.1}, {"branch": 3, "at": "q = (1/7, 0, 1/9)", "equivalent_wavevectors": 8, "frequency_cm-1": 48, "speed_km_per_s": 4.8, "lifetime_ps": 9.4, "percent_of_heat": 3.7}, {"branch": 3, "at": "q = (1/7, 0, 0)", "equivalent_wavevectors": 4, "frequency_cm-1": 36, "speed_km_per_s": 4.8, "lifetime_ps": 14, "percent_of_heat": 3.5}, {"branch": 2, "at": "q = (1/7, 0, 0)", "equivalent_wavevectors": 4, "frequency_cm-1": 22, "speed_km_per_s": 2.9, "lifetime_ps": 34, "percent_of_heat": 3.2}, {"branch": 1, "at": "q = (1/7, 0, 1/9)", "equivalent_wavevectors": 8, "frequency_cm-1": 27, "speed_km_per_s": 2.7, "lifetime_ps": 16, "percent_of_heat": 2.2}, {"branch": 3, "at": "q = (1/7, 1/7, 1/9)", "equivalent_wavevectors": 8, "frequency_cm-1": 60, "speed_km_per_s": 4.5, "lifetime_ps": 6.7, "percent_of_heat": 2.1}, {"branch": 2, "at": "q = (1/7, 1/7, 1/9)", "equivalent_wavevectors": 8, "frequency_cm-1": 36, "speed_km_per_s": 2.8, "lifetime_ps": 16, "percent_of_heat": 2.0}], "heat_capacity_weighted_anharmonic_linewidth_percent_of_frequency": 3.0, "cubic_forces_at_classical_thermal_displacements_percent_of_harmonic": 15, "four_phonon_percent_of_heat_carrying_phonons_scattering": 9, "tunnelling_percent_of_conductivity": 14}, "structure": {"cell": {"a": 6.608, "c": 5.882}, "sites": [["Ba", "2a", 0, 0, 0], ["Gd", "4h", 0.1736, 0.6736, 0.5], ["Pd", "2d", 0, 0.5, 0], ["O", "2b", 0, 0, 0.5], ["O", "8k", 0.3586, 0.8586, 0.2548]], "relaxed_in": "r²SCAN", "starting_structure": "a measured one from the Crystallography Open Database"}, "ground_state": {"method": "r²SCAN", "program": "dft", "energy_above_hull_meV_per_atom": 0, "magnetic_order": "antiferromagnetic"}, "notes_on_the_results": {"notes": ["The conductivity would be 10% higher without four-phonon scattering, and unchanged in the relaxation-time approximation.", "Our own correction for the longest sound waves, which phono3py's mesh samples poorly, gives 11% of the conductivity.", "The grains' walls are taken to scatter every phonon. The conductivity in grains includes 0.43 W/(m K) of tunnelling, which was calculated again with the walls' scattering added to the modes' widths. The values by axis within one grain include tunnelling.", "Tunnelling isn't calculated again for the mean values without four-phonon scattering and with one isotope of each element, but is held at 0.42 W/(m K).", "By the fitted force constants, the lowest optical mode at Γ is 72 cm⁻¹, moving the atoms mostly perpendicular to c, with 100% of its kinetic energy on Gd; and the lowest mode of the waves that double the cell, at X, is 62 cm⁻¹, moving the atoms mostly along c, with 44% of its kinetic energy on Ba and 41% on Gd. A mode can be low because its atoms are heavy, so these shares needn't show which atom is held most loosely.", "A separate calculation of its harmonic spectrum, by frozen waves, found no imaginary mode at its own wavevectors."]}, "run_times": {"this_property": ["Drawing of randomly displaced supercells: 2 s on 4 vCPUs (AMD EPYC).", "r²SCAN single point, 70 runs (spin-polarised): from 19 s (54 atoms, 4 k-points) to 64 s (90 atoms, 2×2×2 k-mesh) on 16 vCPUs (AMD EPYC), summing to 43 min.", "PBEsol single point, 2 runs (18 atoms, spin-polarised): 13 s (36 k-points) and 32 s (144 k-points) on 4 vCPUs (AMD EPYC).", "PBEsol relaxation (18 atoms, 36 k-points, spin-polarised, 6 steps): 34 s on 4 vCPUs (AMD EPYC).", "PBEsol single point with band energies, 3 runs (18 atoms, 144 k-points, spin-polarised): from 19 s (bands at 37 k-points) to 22 s (bands at 55 k-points) on 16 vCPUs (AMD EPYC), summing to 62 s.", "PBEsol DFPT permittivity and Born charges with their ground state (18 atoms, 54 k-points, further k-points of its own for the field's response, spin-polarised): 92 s on 16 vCPUs (AMD EPYC).", "phono3py and FourPhonon, phonon Boltzmann transport with three-phonon scattering and randomly sampled four-phonon processes, after a fit of force constants to given forces (18 atoms, 441 three-phonon q-points): 2.7 min on 16 vCPUs (Intel Xeon).", "Together these used 13 vCPU-hours."]}}